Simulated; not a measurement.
{"formula": "HgPSe2S", "space_group": "P-1", "property": "Bader charges", "method": {"name": "r²SCAN+rVV10, with Bader's analysis of the density", "program": "our DFT code", "known_error": "In our tests on over 100 crystals, our DFT code's and VASP's mean charges of an element differed by 0.01 e in the median, and by about 0.3 e at most, in perchlorates, where our DFT code's match a calculation with all the electrons."}, "notes": ["A Bader charge is not an oxidation state: in a salt it's usually smaller, and in an alloy it also counts how the atoms share the space.", "Our own script averages the atoms' charges, and gives any maximum of the density on a bond between two like atoms of a non-metal or metalloid to those atoms.", "The values leave out spin–orbit coupling.", "The remaining notes are on the crystal's structure and ground state.", "The gap in r²SCAN+rVV10 is typically 20 to 30% too narrow, by our tests."], "caution": "The crystal's structure or ground state is in some doubt; see the notes after the results.", "structure": {"cell": {"a": 6.336, "b": 6.812, "c": 7.271, "alpha": 97.77, "beta": 104.84, "gamma": 117.86}, "sites": [["Hg", "2i", 0.1453, 0.2873, 0.5082], ["P", "2i", 0.4397, 0.9426, 0.3299], ["Se", "2i", 0.2615, 0.7776, 0.7439], ["Se", "2i", 0.5761, 0.3914, 0.7526], ["S", "2i", 0.1013, 0.9012, 0.2005]], "relaxed_in": "r²SCAN+rVV10", "starting_structure": "a calculated one from the Open Quantum Materials Database"}, "values": {"mean_charges_e": {"Hg": 0.47, "P": 0.89, "Se": -0.26, "S": -0.83}, "mean_basin_volumes_Å3": {"Hg": 23.0, "P": 13.2, "Se": 30.9, "S": 30.1}}, "ground_state": {"method": "r²SCAN+rVV10", "program": "our DFT code", "energy_above_hull_meV_per_atom": 0, "magnetic_order": "none"}, "notes_on_the_results": {"notes": ["The remaining notes are on the crystal's structure and ground state.", "The crystal's relaxation moved far from the starting structure."]}, "run_times": {"this_property": ["Our DFT code, r²SCAN+rVV10 single point with Bader charges (10 atoms, 180 k-points): 17 s on 16 vCPUs (Intel Xeon)."]}}